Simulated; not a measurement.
{"formula": "Mn2P2O7", "space_group": "C2/m", "property": "the electronic and static permittivities, Born charges and optical vibrations at Γ", "method": {"name": "the dielectric response, starting from the crystal as relaxed in PBE+D3", "program": "our DFT code", "run_in": "PBE+D3", "as_run": ["Our DFT code calculated the response to a field and the vibrations at Γ by perturbation theory in PBE+D3, for the relaxed crystal, in its magnetic order."], "by_quantity": ["birefringence: PBE+D3, of the electrons alone, at long wavelengths; in size", "refractive index: PBE+D3, of the electrons alone, at long wavelengths"], "in_general": "Perturbation theory gives the electronic permittivity and, except in most magnets, the Born charges. Where it can't take the ground state's functional, another stands in. Harmonic vibrations give the ions' part. Against measurements, r²SCAN's electronic permittivity was typically 5% off (HSE06's 2%), at worst 31% high or 66% low, and the top frequency 3%. Across 120 crystals, r²SCAN's static permittivity was typically 4% off below 20, and 21% above. Our DFT code gives the electrons' response and force constants. A repeat uses VASP. Our own scripts take slopes where runs give only forces or Berry phases, impose symmetry and sum rules, find the modes, and apply Gonze and Lee's formulas."}, "notes": ["Our DFT code calculated the response to a field and the vibrations at Γ by perturbation theory in PBE+D3, for the relaxed crystal, in its magnetic order."], "caution": "Some of these results are doubtful; see the notes after them.", "structure": {"cell": {"a": 6.667, "b": 8.559, "c": 4.558, "beta": 102.91}, "sites": [["Mn", "4g", 0, 0.3085, 0], ["P", "4i", 0.2168, 0, 0.4076], ["O", "2c", 0, 0, 0.5], ["O", "4i", 0.3752, 0, 0.7091], ["O", "8j", 0.2254, 0.1491, 0.2233]], "relaxed_in": "PBE+D3", "starting_structure": "a calculated one from the Materials Project"}, "values": {"electronic_permittivity": 3.47, "static_permittivity": 11.7, "refractive_index": 1.864, "birefringence": 0.059, "lowest_optical_vibration_at_Γ_in_cm⁻¹": 71, "highest_vibration_at_Γ_without_the_longitudinal_shift_in_cm⁻¹": 1061, "highest_vibration_at_Γ_with_the_longitudinal_shift_in_cm⁻¹": 1166}, "notes_on_the_results": {"notes": ["Electronic permittivity ε∞, with the ions held: 3.52 along b, and from 3.34 to 3.56 in the plane of a and c, with a mean of 3.47. Well below the gap and above the vibrations, the mean gives a refractive index of 1.864, and the birefringence is 0.059.", "Born charges in e, as means over directions: Mn +2.57 (principal values +2.29, +2.68 and +2.74), P +4.01, O1 −2.16 (principal values −4.52, −1.03 and −0.94), O2 −1.88 (principal values −2.87, −1.56 and −1.20), O3 −1.81 (principal values −2.75, −1.59 and −1.09).", "Static permittivity, with the ions free and the cell held: 9.71 along b, and from 9.37 to 16.1 in the plane of a and c, with a mean of 11.7. Of the 8.26 that the ions add to the mean, 3.34 comes from the vibration at 131 cm⁻¹ (kinetic energy 60% Mn, 29% O and 11% P), 1.13 from that at 237 cm⁻¹ (52% Mn and 38% O) and 0.72 from that at 71 cm⁻¹ (89% O). The polar vibrations' mean frequency, weighted by what each adds and taken over inverse squares, is 142 cm⁻¹.", "Optical vibrations at Γ, without the longitudinal shift, run from 71 to 1061 cm⁻¹, and number 30. The lowest one's kinetic energy is 89% O, and the highest one's 92% O. With the field that a long polar wave brings, the highest frequency in any direction is 1166 cm⁻¹, and that vibration's kinetic energy is 60% O and 40% P."], "on_the_method": {"caveats": ["D3's coefficients change steeply with this crystal's size, which may have given it a false cell, energy, modulus or magnetic order."]}}, "run_times": {"this_calculation": ["Our DFT code, PBE+D3 DFPT Γ-point phonons, permittivity and Born charges with their ground state (22 atoms, 75 k-points, 144-point k-mesh for the field's response in a reduced basis, spin-polarised): 12 min on 16 vCPUs (Intel Xeon)."]}}